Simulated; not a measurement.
{"formula": "HoGa", "space_group": "Cmcm", "property": "Bader charges", "method": {"name": "r²SCAN, with Bader's analysis of the density", "program": "our DFT code", "known_error": "In our tests on ten compounds of lanthanides with 4f in the core, our DFT code's charge on the lanthanide was 0.03 to 0.08 e higher than VASP's, and no other element's differed by more."}, "notes": ["A Bader charge is not an oxidation state: in a salt it's usually smaller, and in an alloy it also counts how the atoms share the space.", "Our own script averages the atoms' charges, and gives any maximum of the density on a bond between two like atoms of a non-metal or metalloid to those atoms.", "Electrons between the atoms, as in an electride, count as an atom's unless the density has a maximum there.", "The remaining notes are on the crystal's structure and ground state.", "Ho is calculated as trivalent, with its 4f electrons held in the core, so their moment and levels are left out. Its PAW file is pslibrary's, regenerated with an added f projector that was set by agreement with VASP."], "caution": "The crystal's structure or ground state is in some doubt; see the notes after the results.", "structure": {"cell": {"a": 4.289, "b": 10.753, "c": 4.034}, "sites": [["Ho", "4c", 0, 0.139, 0.25], ["Ga", "4c", 0, 0.4249, 0.25]], "relaxed_in": "r²SCAN", "starting_structure": "a calculated one from the Materials Project"}, "values": {"mean_charges_e": {"Ho": 1.45, "Ga": -1.45}, "mean_basin_volumes_Å3": {"Ho": 18.9, "Ga": 27.6}}, "ground_state": {"method": "r²SCAN", "program": "our DFT code", "energy_above_hull_meV_per_atom": 0, "magnetic_order_without_4f_moments": "ferromagnetic"}, "notes_on_the_results": {"notes": ["The remaining notes are on the crystal's structure and ground state.", "DFT often gives a metal weak moments, outside its 4f shells, that the real one lacks, so this one's may not be real."]}, "run_times": {"this_property": ["Our DFT code, r²SCAN single point with Bader charges (4 atoms, 2,304 k-points, spin-polarised): 39 s on 16 vCPUs (AMD EPYC)."]}}